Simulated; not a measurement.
{"step": "Ti(N(CH3)2)4* → Ti(CH3NCH2)(N(CH3)2)3* + H*", "face": "C54-TiSi₂(111)", "about": "Part of a network of reactions for the thermal atomic layer deposition of TiSi2 on itself. The slab was cut from the crystal at rev-vdW-DF2's lattice (a = 4.805, b = 8.267, c = 8.541 Å), and is 6.9 Å thick, with its lowest 42% of atoms held and Si outermost. In rev-vdW-DF2 it had the lowest surface energy of 26 endings of 9 low-index faces that aren't polar, each in its smallest cell, at chemical potentials midway between those of the film's equilibria with its two neighbouring solids. In rev-vdW-DF2's tests of this slab with Cl, CO and an adatom, a finer k-mesh than the energies' moved an energy of adsorption by up to 0.01 eV (1.1%), a wider cell (where the site was the same) by 0.006 eV (0.5%), and more held layers by 0.04 eV (3.5%), where the percentages are of those energies' mean size. The film is taken to be this form of the crystal, though it may grow in another, or be amorphous.", "method": "Plane-wave PAW DFT in our DFT code. rev-vdW-DF2 made the structures and vibrations, from starts that learned potentials proposed, and r²SCAN+rVV10, optB88-vdW and RPBE are single points on those structures. optB88-vdW is close kin to rev-vdW-DF2, so their agreement shows little, and RPBE has no dispersion, so it binds large fragments too weakly. A star marks what is adsorbed. Each fragment is alone in its cell on a clean face, where a film that grows is crowded and rough. Energies are electronic, with no zero-point energy unless they say so. The slab is Ti32Si64, with its lowest 40 atoms held, in a cell of 1.82 nm² by 27.5 Å, with a dipole correction. Its k-mesh is 2×2 shifted for structures and 2×2 shifted for energies, which are extrapolated from a Gaussian smearing of 0.2 eV. Each energy had a search for lower electronic states. rev-vdW-DF2's also tested for a magnet, and the other methods have spin only where it found one. Wavenumbers are with the slab held still, so by the reduced mass the stretch of a bond to one of its atoms is too low, by up to about half where that atom is much the lighter. Reactants and products are each at their lowest found, and apart, from runs that aren't among those timed here. For a metal complex that any cycle doses, a whole silane, H2, O2, O3 and N2O, that is only among the forms in which it lands from the gas. Free molecules and solids were relaxed in rev-vdW-DF2 too, in cells and meshes of their own, and each method has one cutoff for them and the slab. Atoms count as bonded within 1.22 times the sum of their covalent radii plus 0.1 Å, and hollows of different stacking aren't told apart.", "search": "The learned potential PET-MAD began 18 scans and 40 guesses with the bonds half made, and refined the lowest, which it also tried at 24 other places. Another learned potential climbed from 32 copies of the lowest tops. A second search began from a low pose of Ti(N(CH3)2)4* that DFT had relaxed, and DFT also tried pulling that apart. DFT tried 8 of the lowest paths, and a lower one may exist. Moves between sites and conformers are taken to be faster than the step. One calculator jumped between all these structures, which is the likely cause of any warning on its trajectory's energy.", "known_errors": ["Against 15 barriers of small molecules on Ru, Rh, Ir and NiAl, derived from measurements (three are those of functionals that match molecular beams, one of them RPBE), the mean absolute error was 0.41 eV (46% of the mean size) in rev-vdW-DF2, 0.50 (55%) in r²SCAN+rVV10, 0.35 (39%) in optB88-vdW and 0.16 (18%) in RPBE. On average rev-vdW-DF2 put the 7 from the gas 0.56 eV (77%) too low, the 5 splittings on the surface 0.29 eV (31%) too low and the 3 recombinations 0.28 eV (22%) too high. In rev-vdW-DF2, 29 differences between them of over 0.2 eV (0.87 on average) were 58% off, and 86% had the right sign. So rev-vdW-DF2 missed our pass mark (0.2 eV and 25%, with differences under 50% off and 85% right in sign). RPBE met it. Trends between faces are barely tested. No measured case had a halogen, a precursor or a large ligand, or was on Mo or a silicide.", "In all 26 whole reactions that were checked against tabulated enthalpies (of metal halides, carbonyls and RuO₄), all four methods put the way from the gaseous precursor to the film too far uphill, by a mean 1.6 to 1.9 eV a molecule (47% to 57% of the mean size). Their spread doesn't show this error, and how it's shared among the steps is unknown.", "A random 162 steps were searched again on PET-MAD alone, about three times as hard and from another seed. In rev-vdW-DF2 its top was over 0.1 eV lower (about 14% of a typical barrier) in 24, and that much higher in 11. Only 10 of the lower ones were converged saddles that lead to the products, and those were at most 0.5 eV lower.", "As a test of the program alone, VASP made r²SCAN+rVV10 single points on the same structures for 1099 steps of smaller fragments without spin. Its barriers differed from our DFT code's by a mean 0.004 eV (0.6% of their mean size), and by at most 0.03."], "outcome": "The top is a saddle that was converged on DFT's forces, with a negative curvature along its mode. DFT relaxations from its two sides gave the structures before and after it. Those could stop at 0.05 eV/Å, so either may be a shelf and no true minimum.", "top_above_the_reactants_eV": {"rev-vdW-DF2": 1.24, "r²SCAN+rVV10": 1.32, "optB88-vdW": 1.25, "RPBE": 1.37, "range": "0.13 eV, 10% of their mean size (0.08 eV without RPBE)"}, "top_above_the_free_molecule_eV": {"rev-vdW-DF2": -0.62, "r²SCAN+rVV10": -0.71, "optB88-vdW": -0.73, "RPBE": 1.74, "range": "2.47 eV, 260% of their mean size (0.11 eV without RPBE)", "signs": "differ, but only by RPBE's"}, "reaction_energy_eV": {"rev-vdW-DF2": 0.3, "r²SCAN+rVV10": 0.34, "optB88-vdW": 0.3, "RPBE": 0.47, "range": "0.17 eV, 48% of their mean size (0.04 eV without RPBE)", "signs": "agree"}, "rates": {"about": "By transition-state theory, at kT/h over the highest in free energy of the top and the two sides, with no tunnelling, diffusion or count of equivalent paths. Where two fragments meet, a constant is per site, and is to be multiplied by both coverages. The adsorbate's atoms vibrate harmonically on a rigid slab, with imaginary modes and those under 50 cm⁻¹ raised to that, which understates the entropy of what is loosely bound.", "°C": [200, 300, 400], "forward": {"rev-vdW-DF2_zero_point_change_to_the_top_eV": -0.16, "rev-vdW-DF2_prefactor_over_the_top_at_300_°C_per_s": "1.0e+12", "log10_rate_constant_per_s": {"rev-vdW-DF2": [0.5, 2.5, 4.0], "r²SCAN+rVV10": [-0.4, 1.8, 3.3], "optB88-vdW": [0.3, 2.4, 3.8], "RPBE": [-1.0, 1.3, 3.0], "range": [1.5, 1.2, 1.0], "range_without_RPBE": [0.9, 0.7, 0.7]}}, "backward": {"rev-vdW-DF2_zero_point_change_to_the_top_eV": -0.01, "rev-vdW-DF2_prefactor_over_the_top_at_300_°C_per_s": "3.3e+12", "log10_rate_constant_per_s": {"rev-vdW-DF2": [2.7, 4.4, 5.7], "r²SCAN+rVV10": [2.1, 4.0, 5.3], "optB88-vdW": [2.4, 4.2, 5.5], "RPBE": [3.0, 4.7, 5.9], "range": [0.9, 0.7, 0.6], "range_without_RPBE": [0.6, 0.4, 0.4]}}, "from_the_gas": {"about": "Of an ideal gas that is trapped at every collision, and then either leaves or takes this step, on 15 sites a nm².", "collisions_per_site_and_s_at_10_Pa": [5400.0, 4900.0, 4500.0], "log10_chance_per_collision": {"rev-vdW-DF2": [-3.7, -4.8, -5.5], "r²SCAN+rVV10": [-2.8, -4.0, -4.9], "optB88-vdW": [-2.6, -3.9, -4.7], "RPBE": [-28.9, -25.6, -23.3], "range": [26.3, 21.7, 18.6], "range_without_RPBE": [1.1, 0.9, 0.8]}}}, "in_rev-vdW-DF2": {"apart": {"Ti(N(CH3)2)4*": "Ti to 2 Si and 1 Ti; N to 1 Si (×2)", "Ti(CH3NCH2)(N(CH3)2)3*": "Ti to 3 Si and 1 Ti; C to 1 Si; N to 1 Si (×2)", "H*": "H to 1 Si and 1 Ti"}, "along_the_path": {"before": {"eV_against_the_top_on_the_structures_mesh": -1.24, "parting_C25–H28_Å": 1.11, "bonded": "Ti to 1 Si and 1 Ti; N to 1 Si (×2)"}, "top": {"eV_against_the_top_on_the_structures_mesh": 0.0, "parting_C25–H28_Å": 1.8, "bonded": "Ti to 2 Si and 1 Ti; N to 1 Si (×2); H to 1 Si"}, "after": {"eV_against_the_top_on_the_structures_mesh": -0.09, "parting_C25–H28_Å": 2.51, "bonded": "Ti to 2 Si and 1 Ti; N to 1 Si (×2); H to 1 Si"}}, "at_the_top": {"bonds_to_the_slab_Å": {"Ti1–Si(s)": [2.81, 2.98], "Ti1–Ti(s)": [2.92], "N6–Si(s)": [1.88], "H28–Si(s)": [1.65], "N33–Si(s)": [1.88]}, "own_bonds_Å": {"Ti1–N6": 2.29, "C2–N6": 1.48, "N6–C7": 1.48, "Ti1–N15": 1.92, "C11–N15": 1.45, "N15–C16": 1.45, "Ti1–N24": 2.13, "C20–N24": 1.47, "N24–C25": 1.32, "Ti1–N33": 2.29, "C29–N33": 1.48, "N33–C34": 1.48}, "bader_charge_e": -0.9, "bader_charges_e": {"Ti1": 1.63, "C2": 0.29, "N6": -1.36, "C7": 0.3, "C11": 0.33, "N15": -1.09, "C16": 0.33, "C20": 0.32, "N24": -1.18, "C25": 0.53, "C29": 0.29, "N33": -1.36, "C34": 0.3}, "work_function_eV": {"clean": 4.68, "with_it": 3.42}, "d_band_centre_of_the_bonded_atoms_when_clean_eV": 1.13, "largest_move_of_a_slab_atom_Å": 0.41, "wavenumbers_cm-1": "496i 51 57 70 84 107 112 134 142 146 160 174 185 196 204 216 229 231 244 251 256 264 269 280 284 302 306 313 330 333 353 366 375 434 442 479 487 518 554 630 790 875 884 924 931 1009 1016 1032 1035 1051 1069 1069 1073 1084 1091 1095 1100 1123 1128 1128 1196 1201 1216 1223 1261 1379 1382 1383 1386 1390 1401 1405 1409 1412 1419 1421 1423 1430 1433 1436 1436 1440 1446 1447 1450 1460 1462 1504 2850 2857 2891 2893 2896 2898 2901 2904 2912 2929 2947 2949 2960 2976 2976 2993 2997 3022 3026 3029 3032 3039 3040", "structure_Å": "Ti1 0.00 0.00 1.94; C2 -3.24 0.39 2.58; H3 -3.05 1.42 2.23; H4 -4.25 0.09 2.24; H5 -3.24 0.38 3.69; N6 -2.22 -0.55 2.07; C7 -2.53 -1.89 2.59; H8 -2.32 -1.94 3.68; H9 -3.60 -2.13 2.43; H10 -1.95 -2.66 2.08; C11 0.49 -2.95 2.79; H12 -0.12 -3.49 3.54; H13 1.53 -3.34 2.86; H14 0.11 -3.22 1.79; N15 0.46 -1.52 3.01; C16 0.80 -1.22 4.39; H17 1.72 -1.76 4.70; H18 -0.01 -1.54 5.08; H19 0.98 -0.15 4.54; C20 -0.97 1.60 4.40; H21 -1.24 0.56 4.63; H22 -0.11 1.88 5.04; H23 -1.82 2.24 4.66; N24 -0.61 1.75 2.98; C25 -0.75 2.97 2.50; H26 -0.95 3.81 3.18; H27 -0.31 3.21 1.53; H28 -2.28 3.42 1.66; C29 3.15 -0.20 2.51; H30 3.11 -0.32 3.61; H31 2.98 -1.17 2.03; H32 4.17 0.15 2.25; N33 2.14 0.80 2.06; C34 2.45 2.09 2.71; H35 3.51 2.36 2.56; H36 2.25 2.03 3.80; H37 1.84 2.90 2.28; Ti(s) 0.08 -0.01 -0.98; Si(s) 2.22 0.95 0.19; Si(s) -2.14 -0.50 0.19; Si(s) -2.60 4.09 0.19"}}, "notes": ["Ti(N(CH3)2)4* is taken as it lands from the gas, with no full bond from its Ti to the slab. A form with one may be much lower, and may be the one in which it lands on another face.", "Whatever has over nine atoms other than H is in a wider cell than the rest. Each energy is taken against its own cell's clean slab.", "In RPBE the reactant lies above the free molecule at this structure, so that method's rates here mean little."], "run_times": ["a search for a fragment's poses with the learned potential PET-MAD (133 atoms): 2,240 s on 16 vCPUs (AMD EPYC).", "a search for a step's saddles with the learned potential PET-MAD, 2 runs (133 atoms): 2,136 to 2,415 s each on 16 vCPUs (AMD EPYC).", "rev-vdW-DF2 search for a saddle and its ends in our DFT code, with the learned potential PET-MAD choosing the steps, 4 runs (133 atoms): 617 to 3,852 s each on 16 vCPUs (AMD EPYC, Intel Xeon).", "rev-vdW-DF2 relaxation of a slab in our DFT code (96 atoms): 48 s on 16 vCPUs (AMD EPYC).", "rev-vdW-DF2 single point on a slab in our DFT code, with a search for lower electronic states, 3 runs (96 to 133 atoms): 40 to 261 s each on 16 vCPUs (AMD EPYC).", "r²SCAN+rVV10 single point on a slab in our DFT code, with a search for lower electronic states, 2 runs (96 to 133 atoms): 131 to 135 s each on 16 vCPUs (AMD EPYC).", "optB88-vdW single point on a slab in our DFT code, with a search for lower electronic states, 2 runs (96 to 133 atoms): 49 s each on 16 vCPUs (AMD EPYC).", "RPBE single point on a slab in our DFT code, with a search for lower electronic states, 2 runs (96 to 133 atoms): 27 to 65 s each on 16 vCPUs (AMD EPYC).", "searches for saddles and their ends with a learned potential, and not DFT (133 atoms): 33 s on one shared H100.", "rev-vdW-DF2 force constants of an adsorbate by finite differences in our DFT code, 7 runs (133 atoms): 594 to 1,545 s each on 16 vCPUs (AMD EPYC, Intel Xeon)."]}